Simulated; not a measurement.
{"reaction": "[Al(OtBu)3]2 → 2 Al(OtBu)3", "what": "Splitting the dimer of tris(tert-butoxo)aluminium, in the gas", "ligands": {"OtBu": "tert-butoxo"}, "about": "Each species is calculated as one uncharged molecule in vacuum, in its lowest form found, whatever its form in a real solid, liquid or vapour. Molecules are chosen to fill series, and some have never been made.", "series": ["Splitting the dimer of M(OtBu)3, in the gas", "Splitting the dimer of AlZ3, in the gas"], "method": {"program": "The DFT code, in Gaussian basis sets, with all electrons and scalar relativity (X2C).", "structures": "Shapes, conformers and spins were searched with the learned potential OrbMol-v2. The lowest few of each spin were then relaxed in PBE0-D3(BJ), which also gave the harmonic vibrations. That used x2c-TZVPPall on C and H, and the energies' basis on other atoms.", "energies": "Single points on those structures, each with a search for lower electronic states, in x2c-TZVPPall (quadruple zeta from K on) with added diffuse functions, and with no counterpoise correction. Open shells are unrestricted, and so is a singlet where that lowers it. Each species has the spin that is lowest in ωB97M-V, which is the main method. ωB97M(2) is a double hybrid.", "thermal_terms": "An ideal gas at 1 bar, of rigid rotors with PBE0-D3(BJ)'s unscaled harmonic vibrations. The entropy of modes under about 100 cm⁻¹ is damped by Grimme's formula. Only one conformer counts, so entropies and free energies of floppy molecules are rough. All the methods share these terms, and the spin–orbit shift.", "charges_and_bond_orders": "Intrinsic charges and spin populations come from the DFT code's own form of intrinsic atomic orbitals, and bond orders are Wiberg–Mayer indices in similar orbitals.", "spin_orbit_coupling": "Only degenerate radicals' first-order lowering is counted, from their PBE0 orbitals, or for a free atom from the DFT code's built-in PBE atom."}, "check_against_measurements": "This reaction counts as unchecked, as the check had too few cases like it. On 20 measured enthalpies of splitting dimers (halides of Li, Na, K, Al, Ga, In, Sn and Fe, and Al2Me6), ωB97M-V is off by a mean of 5 kJ/mol (3.1%), and passes the marks that were set beforehand.", "check_of_the_search": "Of 139 random reactions that were searched again, with 2.5 times the effort and other random starts, 0 of 263 species and 2 of 32 saddles came out over 4 kJ/mol lower. The largest fall in a barrier was 41 kJ/mol (13%). The reaction enthalpies moved by a mean of 0.1 kJ/mol (0.04%). That leaves out 1 whose repeat hadn't ended.", "products_less_reactants": {"enthalpy_at_298_K_kJ_per_mol": {"ωB97M-V": 289.0, "PBE0-D3(BJ)": 281.8, "r²SCAN-D4": 278.2, "ωB97M(2)": 271.3}, "agreement": "The 4 values agree on its sign. They span 18 kJ/mol, or 6% of ωB97M-V's.", "its_parts_kJ_per_mol": {"ωB97M-V electronic energy": 296.6, "spin–orbit shift": 0.0, "PBE0-D3(BJ) zero-point energy": -9.6, "heating to 298 K": 2.0}, "PBE0-D3(BJ)_entropy_at_298_K_J_per_mol_K": 234, "ωB97M-V_Gibbs_energy_at_1_bar_kJ_per_mol": {"298 K": 219, "500 K": 173, "700 K": 128}, "D3(BJ)_dispersion's_part_of_PBE0's_value_kJ_per_mol": 76.4}, "ceilings_on_the_rate": {"method": "A rough ceiling, as no path was searched: the equilibrium constant, times the rate at which the two products would rejoin if every collision of hard spheres 5 Å across did so, and at most kT/h. A barrier to rejoining, a change of spin or the need to line up makes the real rate lower, perhaps by powers of ten. It's the forward rate alone, in the high-pressure limit, so a small molecule at a reactor's pressure can be far slower, and a surface far faster. The rates aren't checked against measurements, and an error of 10 kJ/mol changes one 8-fold at 300 °C. The methods share their entropies, whose error can be tenfold too, and isn't in the spread.", "200 °C": {"log10_of_the_rate_per_s": {"ωB97M-V": -10.5, "PBE0-D3(BJ)": -9.7, "r²SCAN-D4": -9.3, "ωB97M(2)": -8.5}, "spread_across_methods_in_powers_of_ten": 2.0, "in_ωB97M-V": {"set_by": "the products' parting", "ΔH_kJ_per_mol": 287, "log10_of_the_prefactor_of_exp(−ΔH/RT)_per_s": 21.1}}, "300 °C": {"log10_of_the_rate_per_s": {"ωB97M-V": -5.0, "PBE0-D3(BJ)": -4.4, "r²SCAN-D4": -4.0, "ωB97M(2)": -3.4}, "spread_across_methods_in_powers_of_ten": 1.6, "in_ωB97M-V": {"set_by": "the products' parting", "ΔH_kJ_per_mol": 285, "log10_of_the_prefactor_of_exp(−ΔH/RT)_per_s": 20.9}}, "400 °C": {"log10_of_the_rate_per_s": {"ωB97M-V": -1.2, "PBE0-D3(BJ)": -0.6, "r²SCAN-D4": -0.4, "ωB97M(2)": 0.2}, "spread_across_methods_in_powers_of_ten": 1.4, "in_ωB97M-V": {"set_by": "the products' parting", "ΔH_kJ_per_mol": 283, "log10_of_the_prefactor_of_exp(−ΔH/RT)_per_s": 20.8}}}, "species": [{"species": "[Al(OtBu)3]2", "name": "tris(tert-butoxo)aluminium dimer", "formula": "C24H54Al2O6", "spin": "singlet", "starts_relaxed": {"by the learned potential": 80, "by DFT, until clearly higher": 3}, "in_PBE0-D3(BJ)": {"bonds_to_the_centre": [{"ligand": "OtBu", "count": 2, "distances_Å": {"Al–O": 1.69}, "bond_order": 0.76, "relaxed_force_constant_N_per_m": 373, "ligand's_intrinsic_charge_e": -0.48}, {"ligand": "OtBu", "count": 2, "binds": "bridging", "distances_Å": {"Al–O": [1.831, 1.831]}, "sum_of_those_bonds'_orders": 0.94, "ligand's_intrinsic_charge_e": -0.35}, {"ligand": "OtBu", "count": 2, "distances_Å": {"Al–O": 1.7}, "bond_order": 0.74, "relaxed_force_constant_N_per_m": 373, "ligand's_intrinsic_charge_e": -0.5}], "angles_degrees": {"O–Al–O": [82, 110, 112, 115, 118]}, "distance_between_the_centres_Å": 2.773, "bond_order_between_the_centres": 0.04, "centre's_charge_e": {"intrinsic": 1.33, "Bader": 2.55}, "dipole_moment_D": 0.01, "highest_filled_level_eV": -7.18, "orbital_gap_eV": 6.9, "zero_point_energy_kJ_per_mol": 1998.0, "entropy_at_298_K_J_per_mol_K": 1003, "strongest_harmonic_infrared_bands_[cm⁻¹,km/mol]": [[954, 381], [1105, 390], [1242, 425], [1258, 434], [3130, 492]], "atoms_Å": "Al 0.000 0.000 0.000; C -3.276 1.232 -1.815; C -2.674 -0.062 -1.280; C -2.826 -1.156 -2.332; C -3.371 -0.475 0.011; O -1.305 0.152 -1.063; H -3.181 2.035 -1.082; H -4.335 1.108 -2.049; H -2.753 1.537 -2.723; H -2.392 -2.091 -1.978; H -3.877 -1.333 -2.569; H -2.309 -0.865 -3.248; H -2.947 -1.402 0.399; H -3.253 0.286 0.782; H -4.439 -0.633 -0.155; C 0.195 3.142 0.355; C -0.338 2.475 1.608; C 0.384 2.988 2.839; C -1.836 2.680 1.744; O -0.075 1.057 1.493; H 1.263 2.951 0.245; H 0.036 4.220 0.407; H -0.321 2.768 -0.532; H 0.047 2.467 3.737; H 0.181 4.052 2.973; H 1.461 2.853 2.741; H -2.223 2.114 2.591; H -2.059 3.739 1.889; H -2.347 2.343 0.843; C 3.543 0.085 -1.962; C 2.023 0.103 -2.044; C 1.526 -1.102 -2.835; C 1.548 1.388 -2.713; O 1.538 0.040 -0.724; H 3.881 -0.830 -1.472; H 3.995 0.135 -2.955; H 3.895 0.934 -1.375; H 0.435 -1.100 -2.875; H 1.907 -1.090 -3.859; H 1.858 -2.028 -2.360; H 1.903 2.256 -2.155; H 1.924 1.462 -3.736; H 0.457 1.413 -2.742; Al -0.131 -0.265 2.757; C 2.701 0.889 5.084; C 2.544 -0.204 4.033; C 3.237 0.209 2.739; C 3.148 -1.499 4.565; O 1.174 -0.418 3.821; H 2.188 0.598 6.003; H 3.753 1.066 5.317; H 2.266 1.825 4.732; H 3.115 -0.552 1.968; H 4.305 0.365 2.900; H 2.812 1.137 2.353; H 3.050 -2.302 3.833; H 2.628 -1.804 5.475; H 4.208 -1.375 4.794; C -0.518 -3.253 -0.082; C 0.207 -2.740 1.148; C 1.704 -2.947 1.010; C -0.325 -3.407 2.402; O -0.055 -1.322 1.264; H -0.181 -2.732 -0.980; H -0.316 -4.317 -0.216; H -1.594 -3.117 0.018; H 2.217 -2.610 1.910; H 1.926 -4.006 0.865; H 2.090 -2.381 0.162; H 0.193 -3.034 3.288; H -0.167 -4.485 2.350; H -1.393 -3.215 2.515; C -1.688 -1.652 5.469; C -2.156 -0.365 4.800; C -3.676 -0.338 4.718; C -1.653 0.838 5.593; O -1.669 -0.304 3.481; H -2.047 -2.518 4.910; H -2.065 -1.725 6.492; H -0.597 -1.683 5.500; H -4.009 0.579 4.228; H -4.129 -0.386 5.711; H -4.031 -1.186 4.130; H -0.561 0.830 5.632; H -2.034 0.827 6.616; H -1.981 1.766 5.118"}}, {"species": "Al(OtBu)3", "name": "tris(tert-butoxo)aluminium", "formula": "C12H27AlO3", "spin": "singlet", "starts_relaxed": {"by the learned potential": 48, "by DFT, until clearly higher": 2}, "in_PBE0-D3(BJ)": {"bonds_to_the_centre": [{"ligand": "OtBu", "count": 3, "distances_Å": {"Al–O": 1.683}, "bond_order": 0.8, "relaxed_force_constant_N_per_m": 408, "ligand's_intrinsic_charge_e": -0.47}], "angles_degrees": {"O–Al–O": [120]}, "centre's_charge_e": {"intrinsic": 1.41, "Bader": 2.52}, "dipole_moment_D": 0.0, "highest_filled_level_eV": -7.75, "orbital_gap_eV": 7.31, "zero_point_energy_kJ_per_mol": 994.2, "entropy_at_298_K_J_per_mol_K": 619, "strongest_harmonic_infrared_bands_[cm⁻¹,km/mol]": [[1093, 725], [1230, 557], [1389, 134], [3124, 130], [3133, 275]], "atoms_Å": "Al 0.000 0.000 0.000; C 0.103 -1.976 -2.724; C 1.263 -1.874 -1.743; C 1.874 -3.244 -1.495; C 2.317 -0.908 -2.268; O 0.781 -1.406 -0.495; H -0.341 -0.992 -2.888; H 0.436 -2.366 -3.688; H -0.663 -2.646 -2.330; H 1.120 -3.924 -1.093; H 2.686 -3.168 -0.771; H 2.269 -3.671 -2.418; H 3.132 -0.815 -1.549; H 2.733 -1.257 -3.215; H 1.877 0.079 -2.431; C 1.200 -0.850 3.029; C -0.281 -0.599 2.776; C -1.014 -1.919 2.575; C -0.893 0.180 3.930; O -0.428 0.200 1.615; H 1.639 -1.397 2.191; H 1.727 0.100 3.143; H 1.351 -1.437 3.937; H -0.947 -2.546 3.465; H -2.069 -1.733 2.364; H -0.579 -2.468 1.736; H -0.816 -0.377 4.865; H -0.381 1.136 4.051; H -1.947 0.380 3.729; C -2.407 2.293 -0.533; C -0.980 2.473 -1.033; C -0.193 3.360 -0.078; C -0.976 3.064 -2.434; O -0.351 1.206 -1.120; H -2.959 1.633 -1.205; H -2.931 3.249 -0.485; H -2.404 1.854 0.468; H 0.838 3.463 -0.424; H -0.185 2.924 0.924; H -0.633 4.357 -0.013; H -1.519 2.410 -3.119; H -1.449 4.049 -2.446; H 0.048 3.166 -2.796"}}], "notes_on_the_results": {"remarks": ["The dimer is bridged by 2 OtBu."]}, "run_times": ["search over shapes, conformers and spins, with the learned potential OrbMol-v2, 2 runs (43 to 86 atoms): 480 to 3,525 s each on 4 vCPUs (AMD EPYC).", "PBE0-D3(BJ) relaxations and vibrations, in the DFT code (86 atoms): 143 s on one H200.", "single points in four functionals, with PBE0's charges and bond orders, in the DFT code (86 atoms): 70 s on one H200.", "PBE0-D3(BJ) relaxations and vibrations, in the DFT code (43 atoms): 514 s on 16 vCPUs (AMD EPYC).", "single points in four functionals, with PBE0's charges and bond orders, in the DFT code (43 atoms): 395 s on 16 vCPUs (Intel Xeon)."]}